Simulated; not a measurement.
{"formula": "NbICl3", "space_group": "Immm", "property": "effective masses", "method": {"name": "r²SCAN+rVV10 without spin–orbit coupling or phonons, as the bare bands' conductivity masses, averaged over each edge's carriers at 300 K", "program": "The DFT code and BoltzTraP2 26.3.1"}, "notes": ["A carrier's mass is the harmonic mean over directions.", "The distance to the next band is the least at one k-point, among the states within 0.1 eV of the edge.", "Values are capped at 50 mₑ. A heavier mass is only rough, and the interpolation's noise can make it far too light.", "Coordinates of k are in the reciprocal axes of the conventional cell.", "The remaining notes are on the crystal's structure and ground state.", "The gap of a halide in r²SCAN+rVV10 is typically 25 to 35% too narrow, by our tests."], "caution": "Some of these results are doubtful; see the notes after them.", "structure": {"cell": {"a": 7.073, "b": 8.111, "c": 9.868}, "sites": [["Nb", "4e", 0.2242, 0, 0], ["I", "4i", 0, 0, 0.2279], ["Cl", "4j", 0.5, 0, 0.1666], ["Cl", "8n", 0.2418, 0.2854, 0]], "relaxed_in": "r²SCAN+rVV10", "starting_structure": "a calculated one from the Open Quantum Materials Database"}, "values": {"electron_mass_mₑ": 3.2, "electron_masses_by_direction_mₑ": {"along c": 1.9, "along b": 4.7, "along a": 5.0}, "electron_density_of_states_mass_mₑ": 3.8, "effective_density_of_conduction_states_at_300_K_per_cm3": 1.9e+20, "conduction_bottom_at": "Γ", "distance_to_the_next_conduction_band_eV": 0.18, "hole_mass_mₑ": 11, "hole_masses_by_direction_mₑ": {"along a": 4.2, "along c": "over 50", "along b": "over 50"}, "hole_density_of_states_mass_mₑ": 15, "effective_density_of_valence_states_at_300_K_per_cm3": 1.5e+21, "valence_top_at": "near k = (0, 0.67, 0)", "distance_to_the_next_valence_band_eV": 0.57}, "ground_state": {"method": "r²SCAN+rVV10", "program": "dft", "energy_above_hull_meV_per_atom": 14, "magnetic_order": "none"}, "notes_on_the_results": {"notes": ["Holes, whose edge lies at a point near k = (0, 0.67, 0): 4.21 mₑ along a, 57 along c and 81 along b, with a harmonic mean of 11.2. Their density-of-states mass, with all bands and valleys, is 15.1 mₑ. At the edge's own wavevector, the next band lies 1.17 eV lower. Among the states within 0.1 eV of the edge, that vertical distance falls to about 0.57 eV.", "The remaining notes are on the crystal's structure and ground state.", "The crystal's relaxation began in space group C2/m with 10 atoms in the primitive cell, and ended within 0.03 Å of the higher symmetry of space group Immm."], "on_the_method": {"known_error": "We have no test on bands as narrow as its electrons' and holes', whose masses depend strongly on the functional, and whose real carriers often hop as small polarons."}}, "run_times": {"this_property": ["r²SCAN+rVV10 single point with band energies, 5 runs (10 atoms, 45 k-points): from 4 s (bands at 57 k-points) to 11 s (bands at 320 k-points) on 16 vCPUs, summing to 42 s.", "r²SCAN+rVV10 single point with band energies (10 atoms, 45 k-points, bands at 1 k-point): 10 s on 4 vCPUs (Intel Xeon).", "BoltzTraP2, band interpolation and Boltzmann transport (10 atoms, 4 bands, 397 irreducible k-points): 8 s on 4 vCPUs (Intel Xeon).", "Together these used 12 vCPU-minutes."]}}